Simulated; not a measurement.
{"formula": "K2Na3AuO4", "space_group": "C2/m", "property": "band gap", "method": {"name": "HSE06, without phonons or spin–orbit coupling, but for the values that name the coupling", "program": "dft", "known_error": "In our one test on a compound with trivalent Cu, Ag or Au, the mixed-valent AgO, HSE06's gap was a few tenths of an eV narrower than the measured one, though it often overstates other metals' gaps between d levels."}, "notes": ["If this gap lies between the filled and the empty d levels of Au, excitations within that shell can absorb light far below it.", "The change that spin–orbit coupling makes to the gap is from HSE06 made self-consistent with it.", "Coordinates of k are in the reciprocal axes of the conventional cell."], "values": {"band_gap_eV": 3.28, "gap_type": "indirect", "valence_top_at": "zone-boundary point k = (0, 1, 0.5)", "conduction_bottom_at": "Γ", "least_direct_gap_eV": 3.6, "least_direct_gap_at": "Γ", "band_gap_with_spin_orbit_eV": 3.23, "least_direct_gap_with_spin_orbit_eV": 3.47}, "structure": {"cell": {"a": 5.753, "b": 10.55, "c": 5.901, "beta": 112.65}, "sites": [["K", "4g", 0, 0.3163, 0], ["Na", "2a", 0, 0, 0], ["Na", "4h", 0, 0.1971, 0.5], ["Au", "2d", 0, 0.5, 0.5], ["O", "8j", 0.2438, 0.3651, 0.707]], "relaxed_in": "r²SCAN", "starting_structure": "a calculated one, made by putting other elements into a structure from the Materials Project or the Crystallography Open Database and relaxing it with the learned potential PET-OMat"}, "ground_state": {"method": "r²SCAN", "program": "dft", "energy_above_hull_meV_per_atom": 4, "band_gap_eV": 2.23, "band_gap_with_spin_orbit_eV": 2.18, "magnetic_order": "none"}, "notes_on_the_results": {"notes": ["In hindsight, the test on AgO probably shows no error of HSE06's."]}, "run_times": {"this_property": ["HSE06 single point with band energies, 2 runs (10 atoms): 6 s (3×3×3 k-mesh, bands at 1 k-point) and 25 s (4×4×4 k-mesh, bands at 2 k-points) on 16 vCPUs.", "HSE06+SOC single point with band energies (10 atoms, 3×3×3 k-mesh, bands at 1 k-point): 60 s on 16 vCPUs (Intel Xeon).", "Together these used 24 vCPU-minutes."]}}